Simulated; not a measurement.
{"formula": "CrPd6Sn", "space_group": "P4/mmm", "property": "orbital make-up of the electronic states", "method": {"name": "r²SCAN, with Löwdin's projections of the states", "program": "our DFT code", "known_error": "In our tests on 61 crystals, our DFT code and VASP agreed within 0.05 eV on a centre and 1 point on a share nine times in ten, but another choice of orbitals often changes a share by 10 to 60% of itself, and typically moves a centre by 0.1 eV, or by 0.3 for an early metal's d and 0.7 for a metal's p."}, "notes": ["Our DFT code projects the states on free atoms' orbitals, made orthogonal by Löwdin's method, and our own script averages over energy, so counts and shares are approximate.", "A shell's centre is the mean energy of the middle 80% of its filled states, over all its element's atoms, and its marks are the means around their 10% and 90% points. Its count includes its share of the bonds, so a formally empty shell has one too.", "Energies are from the Fermi level, and states are counted down to −12 eV, or −17 for Cr 3d, Sn 5s and Sn 5p. A shell may have gaps between its marks, so its centre is a mean and needn't be a level. Weight in a distant band can pull a mark far out, and the centre too.", "Densities of states are of both spins, and are converged to about 5%, except beside narrow peaks and in dips. Those at the Fermi level are averaged over about 0.1 eV, so beside a steep edge they take in its tail.", "The rest of the states lies in shells that aren't named, such as most elements' outer s, or in no orbital, as between the atoms. Most metals' empty p shells aren't projected on, so their neighbours' counts and shares take in part of that weight.", "These states are calculated without spin–orbit coupling, which would split Sn 5p.", "The remaining notes are on the crystal's structure and ground state.", "r²SCAN puts the magnetic metals Cr, Fe and Co too low in energy beside many of their compounds, so one that has been made can seem unstable, most of all where that element is among its competing phases.", "r²SCAN can give a metal moments that are too large, or that the real one lacks, and can choose the wrong order."], "structure": {"cell": {"a": 3.968, "c": 7.826}, "sites": [["Cr", "1a", 0, 0, 0], ["Pd", "1c", 0.5, 0.5, 0], ["Pd", "1d", 0.5, 0.5, 0.5], ["Pd", "4i", 0, 0.5, 0.2442], ["Sn", "1b", 0, 0, 0.5]], "relaxed_in": "r²SCAN", "starting_structure": "a calculated one from the Alexandria database"}, "values": {"filled_shells": {"Cr 3d": {"electrons_per_atom": 4.8, "centre_eV": -1.74, "lower_mark_eV": -4.2, "upper_mark_eV": -0.3}, "Pd 4d": {"electrons_per_atom": 9.3, "centre_eV": -2.74, "lower_mark_eV": -4.6, "upper_mark_eV": -0.8}, "Sn 5s": {"electrons_per_atom": 1.4, "centre_eV": -7.75, "lower_mark_eV": -9.6, "upper_mark_eV": -1.1}, "Sn 5p": {"electrons_per_atom": 2.4, "centre_eV": -4.3, "lower_mark_eV": -5.9, "upper_mark_eV": -1.3}}, "states_at_the_fermi_level_per_eV_per_atom": 0.89, "mean_states_per_eV_per_atom_in_ranges_from_the_fermi_level": {"−1.5 to 0 eV": 1.28, "−0.3 to 0 eV": 1.08, "0 to 0.3 eV": 0.54, "0 to 1.5 eV": 0.36}, "shares_at_the_fermi_level_percent": {"Pd 4d": 63, "Cr 3d": 24, "Sn 5p": 4, "Sn 5s": 1, "the rest": 7}, "states_at_the_fermi_level_per_eV_per_atom_of_its_element": {"Cr 3d": 1.72, "Pd 4d": 0.75, "Sn 5s": 0.079, "Sn 5p": 0.29}}, "ground_state": {"method": "r²SCAN", "program": "our DFT code", "energy_above_hull_meV_per_atom": 21, "magnetic_order": "antiferromagnetic"}, "notes_on_the_results": {"notes": ["Within 1.5 eV of the Fermi level the density of states, per eV and atom and averaged over about 0.1 eV, is highest (1.88) at the lower end of that range. Within 1.5 eV of the Fermi level it is lowest (0.22) at +1.05 eV."]}, "run_times": {"this_property": ["Our DFT code, r²SCAN single point with density of states (16 atoms, 245 k-points, 1,296-point k-mesh for the density of states, spin-polarised): 95 s on 16 vCPUs (AMD EPYC)."]}}